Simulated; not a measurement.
{"formula": "MgPd3", "space_group": "I4/mmm", "property": "optical response and colour of a metal", "method": {"name": "r²SCAN", "program": "dft", "known_error": "In our tests on 21 metals, its reflectance near 633 nm missed the measured one by 4 percentage points in the median, but by 19 to 28 in copper, TiN and AuAl₂, and in an earlier test by 38 in VN."}, "notes": ["The spectrum is that of independent particles, without local fields or spin–orbit coupling. The free electrons' damping isn't calculated, but taken as 0.1 eV. The transitions between bands are smeared by 0.1 eV, and their lifetimes, which would smooth peaks and dips, are left out.", "A reflectance is a flat surface's at normal incidence, and the colour is that of its mirror reflection in daylight. They and ε are means over polarisations. The film is free-standing and has that mean ε, and the sunlight is AM1.5G. The sphere is far smaller than the wavelength, and a value for a range is a mean over photon energy.", "The lowest plasmon is taken as the first energy at which ε₁ rises through zero with an ε₂ under 2, or under 5 if that zero is sharp."], "structure": {"cell": {"a": 3.931, "c": 15.734}, "sites": [["Mg", "4e", 0, 0, 0.1234], ["Pd", "4c", 0, 0.5, 0], ["Pd", "4d", 0, 0.5, 0.25], ["Pd", "4e", 0, 0, 0.3745]], "relaxed_in": "r²SCAN", "starting_structure": "a calculated one from the Materials Project"}, "values": {"unscreened_plasma_energy_of_free_electrons_eV": 4.38, "least_unscreened_plasma_energy_over_polarisations_eV": 3.48, "polarisation_of_plasmon_and_onset": "across c", "lowest_plasmon_eV": null, "interband_onset_eV": null, "reflectance_percent": {"450 nm": 59, "550 nm": 61, "633 nm": 63, "650 nm": 63}, "permittivity_at_633_nm": {"ε1": -8.3, "ε2": 20}, "interband_ε2": {"0.5 eV": 62, "0.75 eV": 56, "1 eV": 38, "1.25 eV": 34, "1.5 eV": 27, "2 eV": 19, "3 eV": 10, "5 eV": 4.8}, "plasmonic_quality_−ε1/ε2_at_633_nm": 0.42, "colour_CIELAB": {"L*": 83, "a*": 1, "b*": 2, "C*": 2}, "sunlight_absorbed_by_an_opaque_piece_percent": 34, "daylight_through_a_10_nm_film_percent": 24, "width_of_hyperbolic_range_eV": 0.0, "absorption_of_a_small_sphere_in_water_um2_per_um3": {"400 to 700 nm": 17, "700 to 1350 nm": 4.4}, "mean_interband_ε2_from_800_to_2500_nm": 42}, "ground_state": {"method": "r²SCAN", "program": "dft", "energy_above_hull_meV_per_atom": 0, "magnetic_order": "none"}, "notes_on_the_results": {"notes": ["The free electrons' plasma energy is 4.38 eV (4.8 across c and 3.5 along c). The plasmon is given for light polarised across c, where the crystal conducts best. That polarisation's ε₁ first rises through zero at 7.41 eV, but with an ε₂ of 2.1 that is too damped to count as a plasmon. With such a loss a zero counts only if its width is under a fifth of its energy, and this one's is 4.46 eV. That polarisation has no plasmon up to 24 eV.", "For light polarised across c, the ε₂ of the transitions between bands is already over 1 at 0.3 eV, the lowest energy that is looked at, so no onset is given.", "The absorption of a small sphere of it in water has no strong, clear peak between 0.5 and 5 eV, but rises to 104 μm² per μm³ by 5 eV. The sphere's plasmon needs ε₁ near −3.5 and a small ε₂."]}, "run_times": {"this_property": ["r²SCAN single point with independent-particle optics (8 atoms, 512 k-points, 68 empty bands): 13 min on 4 vCPUs (AMD EPYC)."]}}